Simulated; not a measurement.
{"formula": "TlPrIn2I6", "space_group": "R3", "property": "relaxed structure and formation energy", "method": {"name": "r²SCAN+rVV10", "program": "our DFT code"}, "notes": ["A learned potential took the relaxation's first steps, and DFT finished it. No distortion of lower symmetry was looked for, except any that an order of spins or orbitals brings, so the crystal may be unstable against one.", "The values with spin–orbit coupling rest on a further run, with no atom moved. All the others leave it out. In our tests on six compounds, our DFT code and VASP differed by 0.01 eV per atom on average in the coupling's effect on the formation energy.", "The hull is built from a list of measured and predicted phases of these elements, in the same method. Most of those were relaxed by a learned potential and then loosely by DFT, which in a few left the potential's cell as it was.", "A label such as In1 counts that element's sites, in the structure's order.", "Our list of phases has no other structure of this formula, so none was compared.", "Pr is calculated as trivalent, with its 4f electrons held in the core, so their moment and levels are left out. Its PAW file is pslibrary's, regenerated with an added f projector that was set by agreement with VASP.", "Holding 4f in the core leaves false steps in formation energy from one lanthanide to the next. The energy above the hull mostly cancels these steps. A frozen 4f shell overstates the lanthanides' contraction. In our r²SCAN tests against measured cells, insulators' volumes were typically 2% too large with Pr or Nd and 1 to 2% too small with Dy to Tm, against 0.5% too large with Y, La or Lu.", "The gap in r²SCAN+rVV10 is usually too narrow, but the 4f levels that are left out, above all Pr's and Tb's, can really lie inside a wide gap, and make the real one narrower still.", "With spin–orbit coupling a gap in r²SCAN+rVV10 is usually too narrow, so it needn't be nearer the real one than the gap without.", "Its values with spin–orbit coupling are our DFT code's without it, plus the changes that VASP finds in r²SCAN, since our DFT code can't add it with our PAW files that hold 4f electrons in the core."], "caution": "Some of these results are doubtful; see the notes after them.", "values": {"formation_energy_eV_per_atom": -0.949, "energy_above_hull_meV_per_atom": 84, "band_gap_eV": 2.46, "gap_is_direct": false, "least_direct_gap_eV": 2.6, "density_g_per_cm3": 4.86, "volume_Å3_per_atom": 45.68, "magnetic_order_without_4f_moments": "none", "formation_energy_with_spin_orbit_eV_per_atom": -0.919, "band_gap_with_spin_orbit_eV": 2.34, "least_direct_gap_with_spin_orbit_eV": 2.5, "dimensions_of_bonding": 3, "is_polar": true, "nearest_neighbours_Å": {"Pr–I": 3.12, "Tl–I": 3.4, "In–I": 3.42}, "neighbours": {"Tl": "6 I (3 at 3.40 and 3 at 3.50 Å) [TlI₆ octahedron, angles 80 to 108°]", "Pr": "6 I (3 at 3.12 and 3 at 3.16 Å) [PrI₆ octahedron, angles 84 to 96°]", "In1": "6 I (3 at 3.43 and 3 at 3.49 Å)", "In2": "6 I (3 at 3.42 and 3 at 3.45 Å) [InI₆ octahedron, angles 76 to 102°]", "I1": "1 Pr at 3.12 Å, 2 In at 3.45 and 3.49 Å and 1 Tl at 3.50 Å", "I2": "1 Pr at 3.16 Å, 1 Tl at 3.40 Å and 2 In at 3.42 and 3.43 Å"}, "lowest_mixture_of_other_formulas": [{"formula": "PrIn2I5", "space_group": "Pnma", "share_of_atoms": 0.4, "formation_energy_eV_per_atom": -1.099, "structure_is_from": "Alexandria"}, {"formula": "Tl2PrI5", "space_group": "Pnma", "share_of_atoms": 0.4, "formation_energy_eV_per_atom": -1.224, "structure_is_from": "Alexandria"}, {"formula": "InI", "space_group": "Cmcm", "share_of_atoms": 0.2, "formation_energy_eV_per_atom": -0.522, "structure_is_from": "the Materials Project"}], "energy_above_that_mixture_meV_per_atom": 84}, "structure": {"cell": {"a": 8.651, "c": 21.143}, "sites": [["Tl", "3a", 0, 0, 0], ["Pr", "3a", 0, 0, 0.4842], ["In", "3a", 0, 0, 0.2764], ["In", "3a", 0, 0, 0.7952], ["I", "9b", 0.0049, 0.3892, 0.2291], ["I", "9b", 0.0448, 0.6557, 0.0563]], "relaxed_in": "r²SCAN+rVV10", "before_relaxation": {"source": "a calculated one from the Alexandria database", "space_group": "R3", "cell": {"a": 8.645, "c": 22.796}, "sites": [["Tl", "3a", 0, 0, 0], ["Pr", "3a", 0, 0, 0.4922], ["In", "3a", 0, 0, 0.2976], ["In", "3a", 0, 0, 0.8053], ["I", "9b", 0.0086, 0.3783, 0.2318], ["I", "9b", 0.0483, 0.6691, 0.0708]]}}, "notes_on_the_results": {"notes": ["The crystal's relaxation moved far from the starting structure.", "Through its 6 I, Tl shares a face with 1 In, edges with 3 In, and corners with 6 Pr and 3 In. Through its 6 I, Pr shares a face with 1 In, edges with 3 In, and corners with 6 Tl and 3 In. Through its 6 I, In1 shares a face with 1 Pr, edges with 3 Tl, and corners with 3 Pr and 6 In (In–I–In 116 to 136°). Through its 6 I, In2 shares a face with 1 Tl, edges with 3 Pr, and corners with 3 Tl and 6 In (In–I–In 116 to 136°).", "The formation energy is relative to hcp Tl, double hcp Pr, fcc In and solid I₂.", "No moments survive from a start with parallel spins.", "The band gap is indirect, from Γ to the zone-boundary point k = (0.5, 0, 0.5). The least direct gap lies at Γ. Here k is in the reciprocal axes of the conventional cell.", "In VASP's r²SCAN, the gap with spin–orbit coupling is 2.37 eV, against 2.49 eV without it. Its band edges weren't searched for again with spin–orbit coupling, so its gap with that may be too wide."], "on_the_method": {"known_error": "On compounds with a large volume per atom in our tests, it missed measured formation enthalpies by 0.06 eV per atom and volumes by 1.7% on average. Its competing phases and elements may have used any of our builds. Put on one zero, their energies agreed within 0.13 meV per atom in nine of ten, but about one magnetic run in fifty ended in another state."}}, "run_times": {"relaxation_and_ground_state": ["The learned potential PET-OMat, first guess at the structure, which DFT may not use (10 atoms): 12 s on 4 vCPUs (AMD EPYC).", "Our DFT code, r²SCAN+rVV10 single point (10 atoms, 25 k-points, spin-polarised): 50 s on 4 vCPUs (Intel Xeon).", "Our DFT code, r²SCAN+rVV10 relaxation, 3 runs (10 atoms): from 4 s (3×3×3 k-mesh, 2 steps) to 10 s (98 k-points, 2 steps) on 16 vCPUs, summing to 23 s.", "Our DFT code, r²SCAN+rVV10 single point with band energies (10 atoms, 3×3×3 k-mesh, bands at 44 k-points): 6 s on 16 vCPUs (AMD EPYC).", "Our DFT code, r²SCAN+rVV10 single point with band energies (10 atoms, 3×3×3 k-mesh, bands at 25 k-points): 71 s on 4 vCPUs (Intel Xeon)."]}}